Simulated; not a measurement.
{"series": "Al through openings in monolayer 1T-SnS₂", "what_changes": "the opening", "about": "These values are gathered from the members' own records, and the series may have further members that aren't given here. A pair of members is compared in the methods that have both. The methods disagree on it if two put it in opposite orders, each by more than any stated margin, and it's otherwise too close to tell if one is within that margin. Signs are counted likewise. A percentage is null where the mean size is within the margin. Agreement between methods doesn't show that they're right.", "quantities": [{"quantity": "the barrier for one neutral atom to pass through, from where it lands on the upper face (0 where it falls into the opening; a low one can hide a deep trap, as it leaves out the energy to get away), in eV"}, {"quantity": "the atom's binding energy in the deepest minimum that was found at the opening with the sheet's atoms in their places, from the free atom (positive where it binds), in eV", "methods_and_checks": ["Plane-wave PAW DFT in our DFT code, on a neutral, free-standing sheet. r²SCAN+rVV10 (in TaS₂ and NbS₂, rev-vdW-DF2) relaxed the minima and paths, which the learned potential PET-MAD-S 1.6 proposed, and the other functionals are single points at its structures. The barriers are unchecked, as we found no measured one for a metal's passage through a known opening. Against related measurements, mostly on supported sheets or bulk crystals, r²SCAN+rVV10 missed two of our marks. Taking a top under the free atom's energy plus 0.3 eV as passable, it gave 4 of 5 reported outcomes (3 of them inferred with DFT's help), but not the only one that was blocked, Au at bilayer silica. For K on graphene it gave a binding 46% (0.46 eV) stronger, and a height just over 7% lower, than those on graphite, against marks of 25% and 7%. It met our marks on 6 bond lengths in graphene's holes (1.2% off on average; 4 are EXAFS fits of N-doped carbon powders) and on adatoms' sites and magnetism (5 of 6 right, but not Co's site). The search can miss a lower path or minimum. A second one, with other random starts and twice the effort, moved 5 of 58 random cases' barriers by over 0.1 eV: one down by 0.4 eV (53%), and four up by 8 to 14%. Another learned potential led DFT to a barrier over 0.1 eV lower in 2 of 27 (by 4 to 5%), and to such a deeper minimum in 1 of 28 (by 7% of its binding). Cells about twice as large moved 10 barriers by 0.05 eV on average (1.5% of their mean, but 45% of the smallest), and their binding energies by up to 7%, though the cases that depend most on the k-mesh weren't among them. In 4 cases VASP, on the same structures, differed by up to 0.02 eV in the barrier (at most 8%) and up to 0.13 eV in the binding energy (29% of that one)."], "members": [{"member": "no defect", "note": "In r²SCAN+rVV10 a minimum with an atom of the sheet out of its place lies 1.29 eV deeper.", "r²SCAN+rVV10": 3.62, "HSE06+rVV10": 3.43, "rev-vdW-DF2": 3.67, "RPBE": 3.18}, {"member": "one S vacancy in the upper face", "note": "In r²SCAN+rVV10 a minimum away from the opening lies 0.21 eV deeper. In its deepest minimum the guest has taken the site of one Sn, which it has pushed 2.0 Å away. That minimum still counts, as that atom keeps at least half of its bonds and this is a landing. The finer k-mesh moved r²SCAN+rVV10's barrier from 0.76 to 0.92 eV, so it probably depends on the cell's size too.", "r²SCAN+rVV10": 4.95, "HSE06+rVV10": 4.71, "rev-vdW-DF2": 4.94, "RPBE": 4.58}, {"member": "two S vacancies, one in each face and as close as they can be", "note": "In r²SCAN+rVV10 a minimum with an atom of the sheet out of its place lies 0.33 eV deeper.", "r²SCAN+rVV10": 3.62, "HSE06+rVV10": 3.57, "rev-vdW-DF2": 3.28, "RPBE": 2.84}], "agreement": {"margin": 0.1, "all methods": {"on_each_member's_sign": {"agree": 3, "disagree": 0}, "on_each_pair's_order": {"agree": 2, "disagree": 1}}, "HSE06+rVV10 against r²SCAN+rVV10": {"on_each_member's_sign": {"agree": 3, "disagree": 0}, "on_each_pair's_order": {"agree": 2, "disagree": 0, "too_close_to_tell": 1}, "mean_difference": -0.16, "mean_absolute_difference_as_percent_of_the_mean_size": 3.9, "mean_absolute_difference_in_changes_between_members_as_percent_of_their_mean_size": 14.3}, "rev-vdW-DF2 against r²SCAN+rVV10": {"on_each_member's_sign": {"agree": 3, "disagree": 0}, "on_each_pair's_order": {"agree": 2, "disagree": 0, "too_close_to_tell": 1}, "mean_difference": -0.1, "mean_absolute_difference_as_percent_of_the_mean_size": 3.3, "mean_absolute_difference_in_changes_between_members_as_percent_of_their_mean_size": 29.3}, "RPBE against r²SCAN+rVV10": {"on_each_member's_sign": {"agree": 3, "disagree": 0}, "on_each_pair's_order": {"agree": 2, "disagree": 0, "too_close_to_tell": 1}, "mean_difference": -0.53, "mean_absolute_difference_as_percent_of_the_mean_size": 13.0, "mean_absolute_difference_in_changes_between_members_as_percent_of_their_mean_size": 30.8}}}]}